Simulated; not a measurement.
{"material": "ScIr on AlGaN₂(10-10)", "family": "contacts to nitride semiconductors", "design": {"semiconductor": "AlGaN2", "face": "(10-10)", "contact": "ScIr"}, "name": "ScIr on AlGaN₂(10-10)", "semiconductor": "AlGaN2", "semiconductor_face": "(10-10)", "contact": "ScIr", "contact_structure": "relaxed from COD 1537629", "contact_space_group": "Pm-3m", "spin": "none, so any magnetic order is left out", "terminating_element": null, "segregated_element": null, "method": "Periodic cells of alternating semiconductor and contact, each with two interfaces and its own orientation of the contact, which takes the strain. The learned potential PET-MAD chose each cell's endings and arrangement. Our DFT code then relaxed all but the semiconductor's middle in r²SCAN (PAW, 480 eV). A barrier joins r²SCAN's Fermi level to the bulk's HSE06 band edges through the electrostatic potential in that middle, with spin–orbit coupling in the valence edge. It is the named face's, and the interface energy is the mean of that face's and the opposite one's. The interface energy is against the bulk semiconductor and the strained contact, whose strain energy is the learned potential's, at the chemical potentials given, which are in the middle of any range that is left free, and against the pure element for any added atoms. That with no reservoir has each cell at the potentials that favour it least, of those that the two crystals allow with the difference between the two mixed elements held as given. A relaxation has settled once its forces are under 0.12 eV/Å and the next step promises under 0.03 eV, or once they are under 0.35 eV/Å and two steps have gained under 0.03 eV.", "check_against_measurements": {"summary": "This method failed its comparison with measurements on such contacts. Against published electron barriers of 13 contacts on GaN and AlN, it was 1.16 eV off (root mean square), though studies of n-type and p-type layers differ by more than that among themselves. Within one study, the difference between two contacts was 1.00 eV off, which is worse than the 0.42 eV of predicting none. AlGaN₂, BN, most compounds and interface energies are unchecked. That comparison came before the search was made to favour stoichiometric faces, and a rerun of most of its cases was still worse than predicting none. The calculated gaps of GaN and AlN are 3.15 and 5.61 eV, against a measured 3.43 (Liu et al., MRS Proceedings) and 6.02 (Physical Review B 82, 075208, 2010). So these values are this method's, and aren't known to be a real contact's.", "properties": {}}, "notes": ["with one cell, the barrier is that of the arrangement found, and another search could give a different one", "this face is nonpolar, but the ordered crystal's two sides differ, so the barrier is one side's, and is rough, as the potential's slope in the semiconductor's middle is followed in a straight line to the face", "every interface is clean and at 0 K; the search lets the outer 3 to 4 Å of each crystal mix, which for a reactive metal can take up most or all of the contact, as that may be only 11 Å thick", "the search is short and can miss the lowest arrangement, and the barriers have no image lowering or band bending", "the k-mesh is shifted to leave out the zone's centre, so states at a band's very edge aren't sampled; a negative barrier means that the Fermi level lies in the band, and its size is rough", "VASP supplied the band edges' small steps from the k-mesh to the true extrema, and the spin–orbit shift", "the two mixed elements' chemical potentials differ as the energies of formation of AlN and GaN do, or as nearly as the contact allows", "in choosing the cells, any more or less N than a stoichiometric face has was priced at whichever end of the semiconductor's range of chemical potentials favours it least", "AlGaN₂ is an ordered crystal, which stands for the alloy with equal parts"], "electron_barrier_eV": 1.57, "hole_barrier_eV": 2.61, "hse06_band_gap_eV": 4.18, "interface_energy_J_per_m2": 0.56, "interface_energy_with_no_reservoir_J_per_m2": 1.74, "values_are": "means over the cells", "cells_without_a_result": 0, "barrier_standard_error_eV": 0.27, "barrier_standard_error_is": "from the 0.27 eV by which such a contact's cells usually scatter", "chemical_potentials_against_the_elements_eV": {"Al": -2.6, "Ga": -0.65, "N": -0.65, "Sc": -1.14, "Ir": -1.14}, "cells": [{"contact_face": "(100)", "contact_strains_percent": [5.8, -2.1], "area_angstrom2": 64.1, "formula": "Al33Ga35Ir24N72Sc30", "electron_barrier_eV": 1.57, "hole_barrier_eV": 2.61, "interface_energy_J_per_m2": 0.56, "rough_electron_barrier_at_the_opposite_face_eV": 1.34, "k_mesh": [4, 4, 1], "largest_force_eV_per_angstrom": 0.106, "relaxation_settled": true, "thickest_mixed_layer_angstrom": 0.0, "contact_atoms": 54, "contact_atoms_over_3.6_angstrom_from_the_semiconductors": 30, "structure_from_the_learned_potential": {"lattice_angstrom": [[6.291, 0.0, 0.0], [0.0, 10.195, 0.0], [-1.583, 4.284, 38.481]], "species": ["Sc", "Sc", "Sc", "Sc", "Sc", "Sc", "Ir", "Ir", "Ir", "Ir", "Ir", "Ir", "Sc", "Sc", "Sc", "Sc", "Sc", "Sc", "N", "Ga", "N", "N", "Al", "N", "N", "N", "N", "N", "Ga", "Ga", "Ga", "Ga", "Al", "Al", "Al", "Al", "N", "N", "N", "N", "N", "N", "N", "N", "Ga", "Ga", "Ga", "Ga", "Al", "N", "Al", "N", "Al", "N", "Al", "N", "Ga", "N", "Ga", "N", "Ga", "N", "Ga", "N", "Al", "N", "Al", "N", "Al", "N", "Al", "N", "Ga", "N", "Ga", "N", "Ga", "N", "Ga", "N", "Al", "N", "Al", "N", "Al", "N", "Al", "N", "Ga", "N", "Ga", "N", "Ga", "N", "Ga", "N", "Al", "N", "Al", "N", "Al", "N", "Al", "N", "Ga", "N", "Ga", "N", "Ga", "N", "Ga", "N", "Al", "N", "Al", "N", "Al", "N", "Al", "N", "Ga", "N", "Ga", "N", "Ga", "N", "Ga", "N", "Al", "Al", "Al", "Al", "N", "N", "N", "N", "N", "N", "N", "N", "Ga", "Ga", "Ga", "Ga", "Al", "Al", "Al", "Al", "N", "N", "N", "N", "N", "N", "N", "N", "Ga", "Ga", "Sc", "Sc", "Sc", "Sc", "Sc", "Sc", "Ir", "Ir", "Ir", "Ir", "Ir", "Ir", "Sc", "Sc", "Sc", "Sc", "Sc", "Sc", "Ir", "Ir", "Ir", "Ir", "Ir", "Ir", "Sc", "Sc", "Sc", "Sc", "Sc", "Sc", "Ir", "Ir", "Ir", "Ir", "Ir", "Ir"], "cartesian_positions_angstrom": [[1.578, 5.195, -16.161], [4.724, 5.195, -16.161], [1.575, 1.787, -16.04], [4.726, 1.787, -16.04], [4.725, 8.572, -16.005], [1.575, 8.573, -16.005], [3.147, 3.643, -14.631], [0.002, 3.643, -14.628], [3.148, 6.642, -14.521], [0.003, 6.646, -14.513], [3.148, 0.148, -14.232], [0.002, 0.151, -14.197], [1.584, 8.232, -13.029], [4.726, 8.23, -13.029], [1.577, 2.202, -13.004], [4.725, 2.203, -13.004], [0.001, 5.117, -11.812], [3.146, 5.131, -11.806], [-0.0, 2.98, -11.499], [3.146, 10.218, -11.494], [3.145, 2.991, -11.493], [3.145, 8.199, -11.402], [0.001, 10.198, -11.397], [-0.001, 8.276, -11.379], [1.567, 5.648, -10.526], [4.723, 5.648, -10.526], [4.743, 0.574, -10.459], [1.548, 0.574, -10.458], [4.718, 7.578, -10.353], [1.569, 7.578, -10.353], [1.574, 2.536, -10.35], [4.716, 2.536, -10.35], [4.72, 5.108, -8.675], [1.573, 5.108, -8.675], [1.575, 10.189, -8.624], [4.717, 10.189, -8.624], [4.716, 8.299, -8.61], [1.574, 8.299, -8.61], [1.572, 3.216, -8.606], [4.718, 3.216, -8.606], [0.0, 5.675, -7.75], [3.146, 5.673, -7.751], [0.0, 0.577, -7.733], [3.146, 0.579, -7.735], [6.291, 7.631, -7.689], [6.291, 2.539, -7.687], [3.145, 7.628, -7.688], [3.145, 2.541, -7.688], [3.146, 0.009, -5.893], [3.145, 8.312, -5.906], [3.146, 5.11, -5.904], [3.145, 3.216, -5.906], [0.001, 0.009, -5.892], [-0.0, 8.312, -5.906], [0.001, 5.11, -5.904], [-0.0, 3.216, -5.906], [1.573, 7.647, -4.994], [1.573, 5.681, -4.994], [1.573, 2.55, -4.994], [1.573, 0.584, -4.994], [4.718, 7.647, -4.994], [4.718, 5.681, -4.994], [4.718, 2.55, -4.994], [4.718, 0.584, -4.994], [4.718, 0.012, -3.178], [4.718, 8.314, -3.178], [4.718, 5.109, -3.178], [4.718, 3.217, -3.178], [1.573, 0.012, -3.178], [1.573, 8.314, -3.178], [1.573, 5.109, -3.178], [1.573, 3.217, -3.178], [3.145, 7.647, -2.27], [3.145, 5.681, -2.27], [3.145, 2.55, -2.27], [3.145, 0.584, -2.27], [0.0, 7.647, -2.27], [0.0, 5.681, -2.27], [0.0, 2.55, -2.27], [0.0, 0.584, -2.27], [0.0, 0.012, -0.454], [0.0, 8.314, -0.454], [0.0, 5.109, -0.454], [0.0, 3.217, -0.454], [3.145, 0.012, -0.454], [3.145, 8.314, -0.454], [3.145, 5.109, -0.454], [3.145, 3.217, -0.454], [4.718, 7.647, 0.454], [4.718, 5.681, 0.454], [4.718, 2.55, 0.454], [4.718, 0.584, 0.454], [1.573, 7.647, 0.454], [1.573, 5.681, 0.454], [1.573, 2.55, 0.454], [1.573, 0.584, 0.454], [1.573, 0.012, 2.27], [1.573, 8.314, 2.27], [1.573, 5.109, 2.27], [1.573, 3.217, 2.27], [4.718, 0.012, 2.27], [4.718, 8.314, 2.27], [4.718, 5.109, 2.27], [4.718, 3.217, 2.27], [0.0, 7.647, 3.178], [0.0, 5.681, 3.178], [0.0, 2.55, 3.178], [0.0, 0.584, 3.178], [3.145, 7.647, 3.178], [3.145, 5.681, 3.178], [3.145, 2.55, 3.178], [3.145, 0.584, 3.178], [3.145, 0.012, 4.994], [3.145, 8.314, 4.994], [3.145, 5.109, 4.994], [3.145, 3.217, 4.994], [0.0, 0.012, 4.994], [0.0, 8.314, 4.994], [0.0, 5.109, 4.994], [0.0, 3.217, 4.994], [1.573, 7.653, 5.9], [1.572, 5.687, 5.9], [1.573, 2.558, 5.908], [1.572, 0.591, 5.894], [4.718, 7.653, 5.9], [4.718, 5.687, 5.9], [4.718, 2.558, 5.908], [4.718, 0.591, 5.894], [1.574, 10.212, 7.675], [4.719, 10.212, 7.675], [4.719, 5.104, 7.683], [1.573, 5.104, 7.683], [4.718, 8.315, 7.747], [1.572, 8.315, 7.747], [4.718, 3.214, 7.756], [1.573, 3.214, 7.756], [6.291, 0.604, 8.57], [3.146, 0.604, 8.57], [3.145, 5.681, 8.591], [6.291, 5.681, 8.591], [3.145, 7.646, 8.65], [6.291, 7.646, 8.65], [3.146, 2.569, 8.688], [0.0, 2.569, 8.688], [3.148, 10.221, 10.318], [0.002, 10.221, 10.318], [6.291, 5.053, 10.337], [3.146, 5.053, 10.337], [3.146, 8.32, 10.508], [6.291, 8.32, 10.508], [3.146, 3.185, 10.572], [6.292, 3.185, 10.572], [4.718, 5.664, 11.319], [1.572, 5.663, 11.319], [4.72, 0.459, 11.372], [1.574, 0.459, 11.372], [1.574, 7.694, 11.486], [4.719, 7.695, 11.486], [1.574, 2.598, 11.804], [4.72, 2.598, 11.804], [6.288, 9.879, 12.966], [3.142, 9.879, 12.966], [0.009, 5.727, 13.011], [3.155, 5.727, 13.011], [1.567, 7.818, 14.225], [4.713, 7.818, 14.224], [4.715, 4.163, 14.516], [1.57, 4.165, 14.519], [1.567, 1.127, 14.58], [4.712, 1.127, 14.579], [3.14, 6.058, 16.005], [6.285, 6.058, 16.005], [6.287, 9.473, 16.01], [3.141, 9.473, 16.01], [6.289, 2.681, 16.129], [3.144, 2.681, 16.129], [4.713, 4.4, 17.697], [4.714, 0.956, 17.691], [4.712, 7.752, 17.548], [1.568, 4.399, 17.701], [1.568, 0.956, 17.691], [1.567, 7.752, 17.549], [3.14, 2.683, 19.272], [3.14, 9.456, 19.192], [3.141, 6.064, 19.227], [6.286, 2.683, 19.272], [6.285, 9.456, 19.192], [6.286, 6.064, 19.227], [4.713, 4.364, 20.903], [4.712, 1.008, 20.803], [4.712, 7.737, 20.729], [1.568, 4.365, 20.913], [1.567, 1.008, 20.802], [1.567, 7.736, 20.73]]}, "structure_relaxed_in_r2scan": {"lattice_angstrom": [[6.291, 0.0, 0.0], [0.0, 10.195, 0.0], [-1.577, 4.254, 38.426]], "species": ["Sc", "Sc", "Sc", "Sc", "Sc", "Sc", "Ir", "Ir", "Ir", "Ir", "Ir", "Ir", "Sc", "Sc", "Sc", "Sc", "Sc", "Sc", "N", "Ga", "N", "N", "Al", "N", "N", "N", "N", "N", "Ga", "Ga", "Ga", "Ga", "Al", "Al", "Al", "Al", "N", "N", "N", "N", "N", "N", "N", "N", "Ga", "Ga", "Ga", "Ga", "Al", "N", "Al", "N", "Al", "N", "Al", "N", "Ga", "N", "Ga", "N", "Ga", "N", "Ga", "N", "Al", "N", "Al", "N", "Al", "N", "Al", "N", "Ga", "N", "Ga", "N", "Ga", "N", "Ga", "N", "Al", "N", "Al", "N", "Al", "N", "Al", "N", "Ga", "N", "Ga", "N", "Ga", "N", "Ga", "N", "Al", "N", "Al", "N", "Al", "N", "Al", "N", "Ga", "N", "Ga", "N", "Ga", "N", "Ga", "N", "Al", "N", "Al", "N", "Al", "N", "Al", "N", "Ga", "N", "Ga", "N", "Ga", "N", "Ga", "N", "Al", "Al", "Al", "Al", "N", "N", "N", "N", "N", "N", "N", "N", "Ga", "Ga", "Ga", "Ga", "Al", "Al", "Al", "Al", "N", "N", "N", "N", "N", "N", "N", "N", "Ga", "Ga", "Sc", "Sc", "Sc", "Sc", "Sc", "Sc", "Ir", "Ir", "Ir", "Ir", "Ir", "Ir", "Sc", "Sc", "Sc", "Sc", "Sc", "Sc", "Ir", "Ir", "Ir", "Ir", "Ir", "Ir", "Sc", "Sc", "Sc", "Sc", "Sc", "Sc", "Ir", "Ir", "Ir", "Ir", "Ir", "Ir"], "cartesian_positions_angstrom": [[1.575, 5.208, -16.073], [4.719, 5.207, -16.073], [1.573, 1.792, -16.053], [4.721, 1.792, -16.053], [4.72, 8.589, -16.023], [1.574, 8.589, -16.023], [3.147, 3.588, -14.625], [0.002, 3.589, -14.626], [3.147, 6.739, -14.518], [0.002, 6.742, -14.51], [3.147, 0.173, -14.237], [0.001, 0.18, -14.202], [1.573, 8.254, -13.035], [4.72, 8.254, -13.035], [1.571, 2.212, -12.998], [4.722, 2.212, -12.998], [0.0, 5.122, -11.832], [3.146, 5.136, -11.828], [0.0, 3.019, -11.421], [3.146, 10.25, -11.525], [3.146, 3.03, -11.41], [3.146, 8.231, -11.367], [0.001, 10.227, -11.409], [0.0, 8.302, -11.344], [1.568, 5.652, -10.515], [4.724, 5.652, -10.515], [4.742, 0.59, -10.448], [1.55, 0.59, -10.448], [4.721, 7.587, -10.37], [1.57, 7.587, -10.37], [1.574, 2.554, -10.34], [4.718, 2.554, -10.34], [4.72, 5.113, -8.689], [1.572, 5.113, -8.689], [1.575, 10.192, -8.647], [4.716, 10.192, -8.647], [4.717, 8.3, -8.598], [1.574, 8.3, -8.598], [1.572, 3.226, -8.575], [4.719, 3.226, -8.575], [0.0, 5.682, -7.741], [3.146, 5.68, -7.742], [0.0, 0.58, -7.725], [3.146, 0.582, -7.726], [6.291, 7.634, -7.7], [6.291, 2.542, -7.693], [3.146, 7.631, -7.7], [3.146, 2.544, -7.694], [3.145, 0.009, -5.906], [3.145, 8.31, -5.895], [3.145, 5.109, -5.918], [3.145, 3.214, -5.891], [0.0, 0.009, -5.906], [0.0, 8.31, -5.895], [0.0, 5.11, -5.918], [0.0, 3.214, -5.89], [1.573, 7.647, -4.994], [1.573, 5.681, -4.994], [1.573, 2.55, -4.994], [1.573, 0.584, -4.994], [4.718, 7.647, -4.994], [4.718, 5.681, -4.994], [4.718, 2.55, -4.994], [4.718, 0.584, -4.994], [4.718, 0.012, -3.178], [4.718, 8.314, -3.178], [4.718, 5.109, -3.178], [4.718, 3.217, -3.178], [1.573, 0.012, -3.178], [1.573, 8.314, -3.178], [1.573, 5.109, -3.178], [1.573, 3.217, -3.178], [3.145, 7.647, -2.27], [3.145, 5.681, -2.27], [3.145, 2.55, -2.27], [3.145, 0.584, -2.27], [0.0, 7.647, -2.27], [0.0, 5.681, -2.27], [0.0, 2.55, -2.27], [0.0, 0.584, -2.27], [0.0, 0.012, -0.454], [0.0, 8.314, -0.454], [0.0, 5.109, -0.454], [0.0, 3.217, -0.454], [3.145, 0.012, -0.454], [3.145, 8.314, -0.454], [3.145, 5.109, -0.454], [3.145, 3.217, -0.454], [4.718, 7.647, 0.454], [4.718, 5.681, 0.454], [4.718, 2.55, 0.454], [4.718, 0.584, 0.454], [1.573, 7.647, 0.454], [1.573, 5.681, 0.454], [1.573, 2.55, 0.454], [1.573, 0.584, 0.454], [1.573, 0.012, 2.27], [1.573, 8.314, 2.27], [1.573, 5.109, 2.27], [1.573, 3.217, 2.27], [4.718, 0.012, 2.27], [4.718, 8.314, 2.27], [4.718, 5.109, 2.27], [4.718, 3.217, 2.27], [0.0, 7.647, 3.178], [0.0, 5.681, 3.178], [0.0, 2.55, 3.178], [0.0, 0.584, 3.178], [3.145, 7.647, 3.178], [3.145, 5.681, 3.178], [3.145, 2.55, 3.178], [3.145, 0.584, 3.178], [3.145, 0.012, 4.994], [3.145, 8.314, 4.994], [3.145, 5.109, 4.994], [3.145, 3.217, 4.994], [0.0, 0.012, 4.994], [0.0, 8.314, 4.994], [0.0, 5.109, 4.994], [0.0, 3.217, 4.994], [1.573, 7.654, 5.919], [1.573, 5.691, 5.883], [1.573, 2.557, 5.926], [1.573, 0.593, 5.88], [4.718, 7.654, 5.918], [4.718, 5.691, 5.883], [4.718, 2.557, 5.926], [4.718, 0.593, 5.88], [1.572, 10.22, 7.682], [4.718, 10.22, 7.682], [4.718, 5.114, 7.686], [1.572, 5.114, 7.686], [4.718, 8.321, 7.745], [1.572, 8.32, 7.746], [4.718, 3.223, 7.755], [1.572, 3.223, 7.755], [6.29, 0.62, 8.545], [3.146, 0.62, 8.545], [3.145, 5.696, 8.562], [6.29, 5.696, 8.562], [3.145, 7.658, 8.683], [6.29, 7.658, 8.683], [3.145, 2.575, 8.712], [-0.0, 2.575, 8.712], [3.145, 10.251, 10.311], [-0.0, 10.251, 10.311], [6.291, 5.075, 10.326], [3.145, 5.075, 10.326], [3.145, 8.346, 10.512], [6.29, 8.346, 10.512], [3.144, 3.201, 10.564], [6.291, 3.201, 10.564], [4.718, 5.699, 11.251], [1.572, 5.701, 11.25], [4.718, 0.514, 11.306], [1.572, 0.511, 11.303], [1.572, 7.707, 11.513], [4.717, 7.706, 11.514], [1.572, 2.618, 11.827], [4.718, 2.622, 11.823], [6.29, 9.868, 12.93], [3.142, 9.868, 12.93], [-0.001, 5.699, 12.989], [3.143, 5.699, 12.989], [1.571, 7.819, 14.202], [4.716, 7.819, 14.203], [4.716, 4.226, 14.496], [1.57, 4.228, 14.496], [1.57, 1.022, 14.559], [4.716, 1.022, 14.559], [3.143, 6.035, 15.995], [6.288, 6.035, 15.995], [6.289, 9.439, 15.999], [3.143, 9.439, 15.999], [6.289, 2.66, 16.017], [3.142, 2.66, 16.017], [4.715, 4.356, 17.642], [4.716, 0.947, 17.639], [4.716, 7.736, 17.557], [1.57, 4.355, 17.644], [1.57, 0.948, 17.639], [1.57, 7.735, 17.558], [3.143, 2.656, 19.207], [3.142, 9.447, 19.175], [3.143, 6.041, 19.188], [6.288, 2.656, 19.207], [6.288, 9.447, 19.175], [6.288, 6.041, 19.188], [4.715, 4.336, 20.826], [4.715, 0.967, 20.767], [4.715, 7.74, 20.719], [1.57, 4.338, 20.83], [1.57, 0.97, 20.766], [1.57, 7.738, 20.72]]}}], "notes_on_the_results": {"notes": ["the search could add or remove atoms at the chemical potentials given, as if from a reservoir, and the interface energy includes what that gained; had the two crystals been their only source, with pure elements left over or the alloy's proportions shifted, the same cells would give 1.74 J/m², or less if those elements reacted in turn"]}, "run_times": ["structure search with the learned potential PET-MAD (194 atoms): 563 s on 16 vCPUs (Intel Xeon).", "r²SCAN relaxation in our DFT code (194 atoms): 244 s on 16 vCPUs (AMD EPYC).", "r²SCAN single point in our DFT code (194 atoms): 1,122 s on 16 vCPUs (AMD EPYC)."]}